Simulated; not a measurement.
{"formula": "NaSm3SiS7", "space_group": "P6_3", "property": "Raman spectrum", "method": {"name": "harmonic modes at Γ, from force constants, Born charges and Raman tensors by perturbation theory in r²SCAN, with Placzek's formula for a powder's areas at 532 nm and 300 K, off resonance", "program": "Our DFT code, with our own scripts for the modes, their symmetries and their areas", "known_error": "In our tests on 40 insulators, half of 110 measured Raman lines were met within 1.4%, and nine in ten within 7%; the line of largest area was the one that is measured strongest in 8 of 10 crystals (whose spectra we took from memory), and no efficiency was set against a measured one."}, "notes": ["Strongest means of largest area. Widths aren't calculated, and a narrow line may stand taller.", "Only a few kinds of bond are examined in naming a mode's motion, so it may also stretch others.", "Our tests of these vibrations against measurement had no crystal with a partly filled 4f shell in the core.", "Stability away from Γ wasn't calculated.", "The remaining notes are on the crystal's structure and ground state.", "Sm is calculated as trivalent, with its 4f electrons held in the core, so their moment and levels are left out. Its PAW file is pslibrary's, regenerated with an added f projector that was set by agreement with VASP.", "Sm's empty 4f level may really lie below the conduction band, and narrow the gap.", "The gap in r²SCAN is usually too narrow, unless a real 4f level lies inside it."], "caution": "Some of these results are doubtful; see the notes after them.", "structure": {"cell": {"a": 10.153, "c": 5.735}, "sites": [["Na", "2a", 0, 0, 0], ["Sm", "6c", 0.1255, 0.3609, 0.2697], ["Si", "2b", "1/3", "2/3", 0.8582], ["S", "2b", "1/3", "2/3", 0.4918], ["S", "6c", 0.0898, 0.2585, 0.7488], ["S", "6c", 0.1129, 0.5901, 0.0045]], "relaxed_in": "r²SCAN", "starting_structure": "a calculated one from the Materials Project"}, "values": {"lines_allowed_by_symmetry": 34, "strongest_line_cm-1": 396, "strongest_line_percent_of_area": 26, "strongest_line_efficiency_1e-9_per_cm_per_sr": 330, "total_efficiency_1e-9_per_cm_per_sr": 1300, "lines": [{"frequency_cm-1": 53, "symmetry": "A", "area_percent_of_strongest": 3, "kinetic_energy_and_motion": "Sm 85%"}, {"frequency_cm-1": 80, "symmetry": "E1", "area_percent_of_strongest": "<1", "kinetic_energy_and_motion": "Sm 95%"}, {"frequency_cm-1": 81, "symmetry": "E2", "area_percent_of_strongest": 5, "kinetic_energy_and_motion": "Sm 94%"}, {"frequency_cm-1": 88, "symmetry": "E2", "area_percent_of_strongest": 5, "kinetic_energy_and_motion": "Sm 86%"}, {"frequency_cm-1": 104, "symmetry": "E1", "area_percent_of_strongest": "<1", "kinetic_energy_and_motion": "Sm 87%"}, {"frequency_cm-1": 106, "symmetry": "E2", "area_percent_of_strongest": 9, "kinetic_energy_and_motion": "Sm 91%"}, {"frequency_cm-1": 122, "symmetry": "A", "area_percent_of_strongest": 18, "kinetic_energy_and_motion": "S 60%, Na 25%; stretches Sm–S"}, {"frequency_cm-1": 138, "symmetry": "A", "area_percent_of_strongest": 27, "kinetic_energy_and_motion": "Sm 69%, S 26%"}, {"frequency_cm-1": 140, "symmetry": "E1", "area_percent_of_strongest": 16, "kinetic_energy_and_motion": "S 57%, Sm 22%, Si 19%; shifts SiS₄ groups"}, {"frequency_cm-1": 149, "symmetry": "E2", "area_percent_of_strongest": 4, "kinetic_energy_and_motion": "S 60%, Si 22%, Sm 18%; shifts SiS₄ groups"}, {"frequency_cm-1": 158, "symmetry": "A", "area_percent_of_strongest": 5, "kinetic_energy_and_motion": "Sm 54%, S 38%"}, {"frequency_cm-1": 164, "symmetry": "E1", "area_percent_of_strongest": 28, "kinetic_energy_and_motion": "S 69%, Na 16%"}, {"frequency_cm-1": 180, "symmetry": "E2", "area_percent_of_strongest": 13, "kinetic_energy_and_motion": "S 93%; turns SiS₄ groups"}, {"frequency_cm-1": 183, "symmetry": "E1", "area_percent_of_strongest": 19, "kinetic_energy_and_motion": "S 85%; stretches Sm–S"}, {"frequency_cm-1": 196, "symmetry": "A", "area_percent_of_strongest": 4, "kinetic_energy_and_motion": "S 80%; stretches Sm–S"}, {"frequency_cm-1": 197, "symmetry": "E2", "area_percent_of_strongest": 2, "kinetic_energy_and_motion": "S 58%, Na 39%"}, {"frequency_cm-1": 201, "symmetry": "E1", "area_percent_of_strongest": 14, "kinetic_energy_and_motion": "S 92%; stretches Sm–S"}, {"frequency_cm-1": 206, "symmetry": "E2", "area_percent_of_strongest": 11, "kinetic_energy_and_motion": "S 90%"}, {"frequency_cm-1": 222, "symmetry": "A", "area_percent_of_strongest": 6, "kinetic_energy_and_motion": "Na 54%, S 44%"}, {"frequency_cm-1": 223, "symmetry": "E1", "area_percent_of_strongest": 41, "kinetic_energy_and_motion": "S 97%; bends SiS₄ groups"}, {"frequency_cm-1": 227, "symmetry": "E2", "area_percent_of_strongest": 2, "kinetic_energy_and_motion": "S 91%; bends SiS₄ groups"}, {"frequency_cm-1": 238, "symmetry": "A", "area_percent_of_strongest": 1, "kinetic_energy_and_motion": "S 89%; stretches Sm–S"}, {"frequency_cm-1": 250, "symmetry": "A", "area_percent_of_strongest": 8, "kinetic_energy_and_motion": "S 94%"}, {"frequency_cm-1": 250, "symmetry": "E1", "area_percent_of_strongest": 3, "kinetic_energy_and_motion": "S 82%; stretches Sm–S"}, {"frequency_cm-1": 253, "symmetry": "E2", "area_percent_of_strongest": 12, "kinetic_energy_and_motion": "S 86%; stretches Sm–S"}, {"frequency_cm-1": 269, "symmetry": "E2", "area_percent_of_strongest": "<1", "kinetic_energy_and_motion": "S 63%, Na 35%; stretches Sm–S"}, {"frequency_cm-1": 282, "symmetry": "E1", "area_percent_of_strongest": 4, "kinetic_energy_and_motion": "S 58%, Na 41%"}, {"frequency_cm-1": 299, "symmetry": "A", "area_percent_of_strongest": 4, "kinetic_energy_and_motion": "S 84%; bends SiS₄ groups"}, {"frequency_cm-1": 300, "symmetry": "E2", "area_percent_of_strongest": 14, "kinetic_energy_and_motion": "S 94%; bends SiS₄ groups"}, {"frequency_cm-1": 316, "symmetry": "E1", "area_percent_of_strongest": 4, "kinetic_energy_and_motion": "S 78%, Na 19%; stretches Sm–S"}, {"frequency_cm-1": 396, "symmetry": "A", "area_percent_of_strongest": 100, "kinetic_energy_and_motion": "S 100%; stretches Si–S symmetrically"}, {"frequency_cm-1": 494, "symmetry": "E1", "area_percent_of_strongest": 1, "kinetic_energy_and_motion": "Si 61%, S 39%; stretches Si–S antisymmetrically"}, {"frequency_cm-1": 512, "symmetry": "E2", "area_percent_of_strongest": 5, "kinetic_energy_and_motion": "Si 61%, S 39%; stretches Si–S antisymmetrically"}, {"frequency_cm-1": 550, "symmetry": "A", "area_percent_of_strongest": 2, "kinetic_energy_and_motion": "Si 61%, S 39%; stretches Si–S antisymmetrically"}], "optical_modes_by_where_symmetry_allows_them": {"Raman": "12E2", "Raman and infrared": "11A + 11E1", "neither Raman nor infrared": "12B"}, "mean_electronic_permittivity": 6.3}, "ground_state": {"method": "r²SCAN", "program": "our DFT code", "energy_above_hull_meV_per_atom": 24, "magnetic_order_without_4f_moments": "none"}, "notes_on_the_results": {"notes": ["In the vibration at 396 cm⁻¹, with the largest move of an atom taken as 0.1 Å, the first-order changes of length include +0.08 to +0.10 Å for Si–S (2.10 to 2.14 Å long, and changing most at 2.14) and −0.06 to +0.01 Å for Sm–S (2.84 to 3.12 Å long, and changing most at 3.02).", "For the three strongest lines, the sites with at least 15% of the kinetic energy are: S3 (77%) and S1 (22%) in the A line at 396 cm⁻¹; S3 (46%), S2 (36%) and S1 (15%) in the E1 line at 223 cm⁻¹; S2 (51%) and Na (16%) in the E1 line at 164 cm⁻¹. An element's sites are numbered in the structure's order.", "With a least direct gap of only 2.52 eV in r²SCAN, the Raman strengths are rough, and in our test a gap of 1.2 eV gave ZnO the wrong strongest line. They grow fast as a gap narrows, so any error in the gap shows in them, and a laser of 2.33 eV that is near the real gap, or above it, gives other strengths, by resonance.", "Polar modes are given at their transverse frequencies, with only the Raman area that is scattered within about 15 cm⁻¹ of those. Their longitudinal and oblique waves scatter at other frequencies, up to 570 cm⁻¹, and are left out of the lines, the total and the shares."]}, "run_times": {"this_property": ["Our DFT code, r²SCAN DFPT Γ-point phonons, permittivity and Born charges with their ground state (24 atoms, 45 k-points, 96-point k-mesh for the field's response in a reduced basis): 14 min on 16 vCPUs (AMD EPYC).", "Our DFT code, r²SCAN DFPT Raman tensors and χ⁽²⁾ with their ground state (24 atoms, 36 k-points, 288-point k-mesh for the field's response in a reduced basis): 89 min on 16 vCPUs (Intel Xeon).", "Together these used 28 vCPU-hours."]}}